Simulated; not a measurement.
{"fragment": "CHCCHCHCCH2C", "formula": "C7H5", "face": "Ir(100)", "about": "Part of a network of reactions for the thermal atomic layer deposition of Ir on itself. The slab was cut from the crystal at rev-vdW-DF2's lattice (a = 3.859 Å), and is 7.7 Å thick, with its lowest 60% of atoms held. In rev-vdW-DF2 its surface energy is 22% above that of the lowest face that was tried, (111). In rev-vdW-DF2's tests of this slab with Cl, CO and an adatom, a finer k-mesh than the energies' moved an energy of adsorption by up to 0.009 eV (0.5%), a wider cell (where the site was the same) by 0.02 eV (0.9%), and more held layers by 0.06 eV (3.3%), where the percentages are of those energies' mean size. This face is as it was cut. A real clean Ir(100) takes on a denser, nearly hexagonal top layer, which many adsorbates undo, and which wasn't calculated.", "method": "Plane-wave PAW DFT. rev-vdW-DF2 made the structures and vibrations, from starts that learned potentials proposed, and r²SCAN+rVV10, optB88-vdW and RPBE are single points on those structures. optB88-vdW is close kin to rev-vdW-DF2, so their agreement shows little, and RPBE has no dispersion, so it binds large fragments too weakly. A star marks what is adsorbed. Each fragment is alone in its cell on a clean face, where a film that grows is crowded and rough. Energies are electronic, with no zero-point energy unless they say so. The slab is Ir80, with its lowest 48 atoms held, in a cell of 1.19 nm² by 25 Å, with a dipole correction. Its k-mesh is 2×2 shifted for structures and 3×3 shifted for energies, which are extrapolated from a Gaussian smearing of 0.2 eV. Each energy had a search for lower electronic states. rev-vdW-DF2's also tested for a magnet, and the other methods have spin only where it found one. Free molecules and solids were relaxed in rev-vdW-DF2 too, in cells and meshes of their own, and each method has one cutoff for them and the slab. Atoms count as bonded within 1.22 times the sum of their covalent radii plus 0.1 Å, and hollows of different stacking aren't told apart. Wavenumbers are with the slab held still, so by the reduced mass the stretch of a bond to one of its atoms is too low, by up to about half where that atom is much the lighter.", "search": "The learned potential PET-MAD relaxed 112 starts, which were made by docking it at random sites. It then tried 96 changes to the lowest. Another learned potential relaxed 144 more starts. DFT relaxed 4 of the proposed structures.", "known_errors": ["Against 9 binding energies of H, O and small molecules on Ru, Rh and Ir, derived from measurements, the mean absolute error was 0.33 eV (29% of the mean size) in rev-vdW-DF2, 0.49 (43%) in r²SCAN+rVV10, 0.33 (29%) in optB88-vdW and 0.29 (25%) in RPBE. In rev-vdW-DF2, all of them were too strong. RPBE's error is mostly that of NH₃ and two alkanes, which it binds too weakly or not at all. In rev-vdW-DF2, 7 differences between them of over 0.2 eV (0.61 on average) were 25% off, and 100% had the right sign. So rev-vdW-DF2 missed our pass mark (0.2 eV and 25%, with differences under 50% off and 85% right in sign). Trends between faces are barely tested. No measured case had a halogen, a precursor or a large ligand, or was on Mo or a compound.", "A random 75 early fragments were searched again, about three times as hard and from another seed. In rev-vdW-DF2 that found a state over 0.1 eV lower (3% of a mean formation energy) in 6 of them, by at most 0.8 eV. The larger ones among them had had about 50 to 65 starts on PET-MAD, where later ones have 112."], "first_starts_that_became_something_else_on_PET-MAD": {"cyclo[C(CH)CCH2CCHCH]*": 5, "cyclo[C(CHCHCCH)CCH2]*": 4, "CHCCCHCCH2C* + H*": 4, "CHCCHCHCCHC* + H*": 2, "others": 9}, "formation_energy_eV": {"reaction": "7 CH4(g) → CHCCHCHCCH2C* + 11.5 H2(g)", "rev-vdW-DF2": 5.04, "r²SCAN+rVV10": 5.56, "optB88-vdW": 5.26, "RPBE": 7.63, "range": "2.59 eV, 44% of their mean size (0.52 eV without RPBE)", "signs": "agree"}, "in_rev-vdW-DF2": {"bonded": "C to 2 Ir (×4); C to 1 Ir (×2)", "bonds_to_the_slab_Å": {"C1–Ir(s)": [1.92, 1.93], "C5–Ir(s)": [2.05, 2.2], "C6–Ir(s)": [2.32], "C8–Ir(s)": [2.17], "C10–Ir(s)": [2.02, 2.17], "C11–Ir(s)": [2.08, 2.13]}, "own_bonds_Å": {"C1–C2": 1.49, "C2–C5": 1.54, "C5–C6": 1.44, "C6–C8": 1.46, "C8–C10": 1.44, "C10–C11": 1.46}, "bader_charge_e": -0.79, "bader_charges_e": {"C1": -0.3, "C2": 0.06, "C5": -0.22, "C6": -0.06, "C8": -0.07, "C10": -0.21, "C11": -0.24}, "work_function_eV": {"clean": 5.81, "with_it": 4.86}, "d_band_centre_of_the_bonded_atoms_when_clean_eV": -2.02, "largest_move_of_a_slab_atom_Å": 0.15, "wavenumbers_cm-1": "195 225 260 338 349 381 413 448 470 501 506 529 556 617 673 731 823 882 901 950 974 1059 1069 1099 1129 1192 1215 1262 1365 1392 1408 2909 2962 2972 3005 3022", "poses_and_their_eV_above_it_on_the_structures_mesh": [["C to 2 Ir (×4); C to 1 Ir (×2)", 0.0], ["C to 2 Ir (×4); C to 1 Ir (×2)", 0.47], ["C to 2 Ir (×4)", 0.57]], "structure_Å": "C1 0.00 0.00 1.38; C2 -0.09 1.00 2.48; H3 0.77 0.94 3.17; H4 -1.02 0.91 3.05; C5 -0.07 2.32 1.68; C6 0.87 3.29 2.16; H7 1.58 2.90 2.91; C8 0.89 4.75 2.11; H9 1.59 5.21 2.82; C10 -0.05 5.62 1.45; C11 -0.03 7.08 1.51; H12 -0.01 7.59 2.49; Ir(s) -1.37 -0.40 0.09; Ir(s) 1.41 -0.40 0.13; Ir(s) -1.37 2.39 0.10; Ir(s) 1.47 2.36 0.12; Ir(s) 1.51 5.07 0.05; Ir(s) -1.40 5.08 0.04; Ir(s) -1.34 7.78 0.05; Ir(s) 1.37 7.77 0.06"}, "run_times": ["a search for a fragment's poses with the learned potential PET-MAD (92 atoms): 832 s on 16 vCPUs (AMD EPYC).", "relaxations with a learned potential, and not DFT (92 atoms): 27 s on one shared H100.", "rev-vdW-DF2 relaxation of a slab, 5 runs (80 to 92 atoms): 58 to 345 s each on 16 vCPUs (Intel Xeon).", "rev-vdW-DF2 single point on a slab, with a search for lower electronic states, 3 runs (80 to 92 atoms): 29 to 641 s each on 16 vCPUs (AMD EPYC).", "r²SCAN+rVV10 single point on a slab, with a search for lower electronic states, 2 runs (80 to 92 atoms): 193 to 605 s each on 16 vCPUs (AMD EPYC, Intel Xeon).", "optB88-vdW single point on a slab, with a search for lower electronic states, 2 runs (80 to 92 atoms): 49 to 162 s each on 16 vCPUs (AMD EPYC, Intel Xeon).", "RPBE single point on a slab, with a search for lower electronic states, 2 runs (80 to 92 atoms): 55 to 56 s each on 16 vCPUs (AMD EPYC).", "rev-vdW-DF2 force constants of an adsorbate by finite differences in the DFT code, 2 runs (92 atoms): 848 to 1,592 s each on 16 vCPUs (AMD EPYC, Intel Xeon)."]}